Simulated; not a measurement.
{"formula": "Rh2FeAl", "space_group": "Fm-3m", "property": "magnetic ground state among collinear orders", "method": {"name": "r²SCAN", "program": "dft", "known_error": "On metals of V to Ni other than oxides and halides in our tests, it told rightly whether a magnet has a net moment or is an antiferromagnet in 82 of 96, made strong magnets' net moments 14% too large on average, and gave moments to 13 of 22 that have no magnetic order. Its competing phases and elements may have used any of our builds. Put on one zero, their energies agreed within 0.13 meV per atom in nine of ten, but about one magnetic run in fifty ended in another state."}, "notes": ["The moments are spins alone, and a site's is that within a sphere whose radius is about 0.4 of its atom's shortest bond.", "Moments that are too large can reverse the polarisation's sign, as they do in iron.", "In our tests r²SCAN made most magnetic metals' net moments too large, a few by over half. A weak moment can be several times too large, and even a large one may not be real."], "caution": "Some of these results are doubtful; see the notes after them.", "values": {"magnetic_order": "ferromagnetic", "kind_of_order_is_decided_in_this_method": true, "net_moment_μB_per_formula_unit": 4.53, "magnetisation_T": 0.99, "site_moments_μB": {"Rh": 0.6, "Fe": 3.44}, "spin_polarisation_at_fermi_level_percent": -77, "list_of_orders": [{"order": "parallel spins", "energy_meV_per_magnetic_atom": 0}, {"order": "spins opposed in 1/4 of the Fe–Fe pairs at 4.22 Å and half at 5.97 Å", "energy_meV_per_magnetic_atom": 50}, {"order": "spins opposed in 2/3 of the Fe–Fe pairs at 4.22 Å and none at 5.97 Å", "energy_meV_per_magnetic_atom": 116}, {"order": "spins opposed in 2/3 of the Fe–Fe pairs at 4.22 Å and 1/3 at 5.97 Å", "energy_meV_per_magnetic_atom": 117}]}, "structure": {"cell": {"a": 5.974}, "sites": [["Rh", "8c", 0.25, 0.25, 0.25], ["Fe", "4a", 0, 0, 0], ["Al", "4b", 0.5, 0.5, 0.5]], "relaxed_in": "r²SCAN", "starting_structure": "a calculated one from the Open Quantum Materials Database"}, "ground_state": {"method": "r²SCAN", "program": "dft", "energy_above_hull_meV_per_atom": 0}, "notes_on_the_results": {"notes": ["By their coarse meshes of k-points, the list's energies can be several meV off.", "The polarisation is averaged over about 0.1 eV, and is negative since it favours the minority spin.", "This is the lowest state found from seven collinear starts. The list's distances and energies, per Fe, are from rougher runs with fewer k-points, on the structure relaxed from parallel spins. With the two compared states relaxed and with the full k-points, the best other state of short period (spins opposed in 2/3 of the pairs at 4.22 Å and none at 5.97 Å) lies 117 meV per Fe higher. An order that turns over less often, as with two layers up and two down, or unevenly, as with one spin in four, lies closer to parallel spins, at +43 meV per Fe with the full k-points, but isn't counted as the best other state. The list leaves out further states, from +147 up.", "It isn't a half-metal: the minority spin has a gap of 0.54 eV, but the Fermi level lies 0.08 eV above it."]}}